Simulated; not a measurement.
{"formula": "La2ScPt3Ga4", "space_group": "P-4m2", "property": "electric field gradients and quadrupole couplings", "method": {"name": "r²SCAN", "program": "dft", "known_error": "These runs use's own PAW data, which differ from the ground state's."}, "notes": ["The gradients are for atoms at rest. Vzz is the tensor's principal value of largest size. A coupling is the size of eQVzz/h, for the isotope's tabulated quadrupole moment Q (Stone, IAEA, INDC(NDS)-0833, 2021). A site's number counts its element's sites in the structure's order.", "Spin–orbit coupling is left out, which can move the gradients at and beside Pt. In our tests it moved some heavy elements' by next to nothing, and Bi's in Bi₂Se₃ by over half."], "caution": "Some of these results are doubtful; see the notes after them.", "values": {"sites": {"La": {"Vzz_1e21_V_per_m2": 10.7, "asymmetry": 0.61, "isotope": "139La", "quadrupole_coupling_size_MHz": 53.1, "highest_NQR_line_MHz": 10.9}, "Sc": {"Vzz_1e21_V_per_m2": 0.88, "asymmetry": 0.0, "isotope": "45Sc", "quadrupole_coupling_size_MHz": 4.71, "highest_NQR_line_MHz": 1.01}, "Pt1": {"Vzz_1e21_V_per_m2": -2.83, "asymmetry": 0.0, "Vzz_axis": "along c"}, "Pt2": {"Vzz_1e21_V_per_m2": 2.02, "asymmetry": 0.47, "Vzz_axis": "at right angles to c"}, "Ga1": {"Vzz_1e21_V_per_m2": -2.08, "asymmetry": 0.0, "isotope": "69Ga", "quadrupole_coupling_size_MHz": 8.61, "highest_NQR_line_MHz": 4.3}, "Ga2": {"Vzz_1e21_V_per_m2": -2.11, "asymmetry": 0.0, "isotope": "69Ga", "quadrupole_coupling_size_MHz": 8.74, "highest_NQR_line_MHz": 4.37}, "Ga3": {"Vzz_1e21_V_per_m2": 4.14, "asymmetry": 0.41, "isotope": "69Ga", "quadrupole_coupling_size_MHz": 17.1, "highest_NQR_line_MHz": 8.79}}}, "structure": {"cell": {"a": 4.267, "c": 11.187}, "sites": [["La", "2g", 0, 0.5, 0.2638], ["Sc", "1a", 0, 0, 0], ["Pt", "1b", 0.5, 0.5, 0], ["Pt", "2g", 0, 0.5, 0.6251], ["Ga", "1c", 0.5, 0.5, 0.5], ["Ga", "1d", 0, 0, 0.5], ["Ga", "2g", 0, 0.5, 0.8479]], "relaxed_in": "r²SCAN", "starting_structure": "a calculated one from the Alexandria database"}, "ground_state": {"method": "r²SCAN", "program": "dft", "energy_above_hull_meV_per_atom": 98, "magnetic_order": "none"}, "notes_on_the_results": {"notes": ["By Löwdin's projections in the DFT code, Pt1's d orbitals hold 8.97 electrons, and dxy + dx²−y² − (dxz + dyz)/2 − dz² is +0.03, with z along the axis of Vzz; Pt2's d orbitals hold 8.97 electrons, and dxy + dx²−y² − (dxz + dyz)/2 − dz² is 0.00, with z along the axis of Vzz. These counts move charge from anions to cations, so they compare only between sites with like neighbours, and to about 0.03 electron. A positive imbalance makes Vzz more positive, but uneven p orbitals, which aren't counted, often outweigh it.", "The gradient at Pt1 and Pt2 is what is left of large parts that cancel.", "At La, Sc, Ga1, Ga2 and Ga3, a coarser mesh of k-points may change the gradient by up to a quarter, or by 0.04 × 10²¹ V/m² where it is small.", "We haven't compared a gradient at Pt1 and Pt2 with measurement, so the known error doesn't cover it."]}, "run_times": {"this_property": ["r²SCAN single point with electric field gradients (10 atoms, 1,960 k-points): 3.8 min on 4 vCPUs (Intel Xeon).", "r²SCAN single point with electric field gradients on a coarser k-mesh as a check (10 atoms, 968 k-points): 2.0 min on 4 vCPUs (Intel Xeon).", "r²SCAN single point (10 atoms, 432 k-points): 31 s on 4 vCPUs (AMD EPYC).", "Together these used 25 vCPU-minutes."]}}